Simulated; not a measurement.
{"formula": "Y6P5F", "space_group": "C2/m", "property": "relaxed structure and formation energy", "method": {"name": "r²SCAN", "program": "dft", "known_error": "On compounds other than oxides and halides in our tests, it missed measured formation enthalpies by 0.06 eV per atom and volumes by 1.6% on average. Its competing phases and elements may have used any of our builds. Put on one zero, their energies agreed within 0.13 meV per atom in nine of ten, but about one magnetic run in fifty ended in another state."}, "notes": ["A learned potential took the relaxation's first steps, and DFT finished it. No distortion of lower symmetry was looked for, except any that an order of spins or orbitals brings, so the crystal may be unstable against one.", "The hull is built from a list of measured and predicted phases of these elements, in the same method. Most of those were relaxed by a learned potential and then loosely by DFT, which in a few left the potential's cell as it was.", "In our tests the cohesive energies of 22 transition metals missed by 0.4 eV per atom on average, and a compound carries its elements' errors in proportion.", "The states at the Fermi level are averaged over about 0.1 eV.", "A label such as Y1 counts that element's sites, in the structure's order.", "The formation energy is relative to hcp Y (ferromagnetic in r²SCAN, unlike the real metal; the moments lower that metal by about 40 meV per Y atom), black P (measured enthalpies usually start from red P or else from white P, which lies higher) and F₂ molecules.", "Our list of phases has no other structure of this formula, so none was compared."], "structure": {"cell": {"a": 6.865, "b": 11.882, "c": 6.865, "beta": 109.4}, "sites": [["Y", "4i", 0.2437, 0, 0.7559], ["Y", "8j", 0.2446, 0.1707, 0.2461], ["P", "2a", 0, 0, 0], ["P", "4g", 0, 0.3351, 0], ["P", "4h", 0, 0.1669, 0.5], ["F", "2d", 0, 0.5, 0.5]], "relaxed_in": "r²SCAN", "before_relaxation": {"source": "a calculated one from the Alexandria database", "space_group": "C2/m", "cell": {"a": 6.882, "b": 11.898, "c": 6.869, "beta": 109.49}, "sites": [["Y", "4i", 0.2427, 0, 0.7562], ["Y", "8j", 0.2446, 0.1708, 0.2461], ["P", "2a", 0, 0, 0], ["P", "4g", 0, 0.3352, 0], ["P", "4h", 0, 0.167, 0.5], ["F", "2d", 0, 0.5, 0.5]]}}, "values": {"formation_energy_eV_per_atom": -2.015, "energy_above_hull_meV_per_atom": 48, "cohesive_energy_eV_per_atom": 5.56, "band_gap_eV": 0.0, "states_at_fermi_level_per_eV_per_atom": 0.27, "unenhanced_sommerfeld_coefficient_mJ_per_K2_per_mol_of_atoms": 0.63, "density_g_per_cm3": 4.45, "volume_Å3_per_atom": 22.01, "magnetic_order": "none", "dimensions_of_bonding": 3, "is_polar": false, "nearest_neighbours_Å": {"Y–P": 2.73, "Y–F": 2.86}, "neighbours": {"Y1": "5 P (1 at 2.73, 2 at 2.79 and 2 at 2.80 Å) and 1 F at 2.87 Å [YP₅F octahedron, uneven bonds]", "Y2": "5 P (1 at 2.76, 2 at 2.79 and 2 at 2.81 Å) and 1 F at 2.86 Å [YP₅F octahedron, uneven bonds]", "P1": "6 Y (2 at 2.73 and 4 at 2.81 Å)", "P2": "6 Y (2 at 2.76, 2 at 2.79 and 2 at 2.81 Å)", "P3": "6 Y (4 at 2.79 and 2 at 2.80 Å)", "F": "6 Y (4 at 2.86 and 2 at 2.87 Å)"}, "shortest_distances_of_other_pairs_Å": {"Y–Y": 3.89}, "lowest_mixture_of_other_formulas": [{"formula": "Y6P5", "space_group": "C2/m", "share_of_atoms": 0.611, "formation_energy_eV_per_atom": -1.709, "structure_is_from": "Alexandria"}, {"formula": "YP", "space_group": "Fm-3m", "share_of_atoms": 0.278, "formation_energy_eV_per_atom": -1.872, "structure_is_from": "the Materials Project"}, {"formula": "YF3", "space_group": "Pnma", "share_of_atoms": 0.111, "formation_energy_eV_per_atom": -4.486, "structure_is_from": "the Materials Project"}], "energy_above_that_mixture_meV_per_atom": 48}, "notes_on_the_results": {"notes": ["Through its 5 P and 1 F, each Y shares edges with 12 Y, and corners with 6 Y (Y–P/F–Y 177 to 180°).", "No lower state came from starting with parallel spins."]}, "run_times": {"relaxation_and_ground_state": ["The learned potential PET-MAD, first guess at the structure, which DFT may not use (12 atoms): 13 s on 4 vCPUs (AMD EPYC).", "r²SCAN single point, 2 runs (12 atoms): 11 s (5×5×5 k-mesh, light settings) and 15 s (36 k-points, spin-polarised) on 4 vCPUs (AMD EPYC).", "r²SCAN single point, 3 runs (12 atoms): from 8 s (5×5×5 k-mesh, spin-polarised, light settings) to 13 s (7×7×7 k-mesh) on 16 vCPUs (AMD EPYC), summing to 30 s.", "r²SCAN relaxation (12 atoms, 160 k-points, 5 steps): 15 s on 16 vCPUs (AMD EPYC).", "r²SCAN single point with band energies (12 atoms, 192 k-points, bands at 222 k-points): 13 s on 16 vCPUs (AMD EPYC).", "Together these used 18 vCPU-minutes."]}}